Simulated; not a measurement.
{"stack_from_the_bottom_up": "Ru(0001) | Y-terminated Al2Y(111)", "subject": "The electrical resistance and the adhesion of a clean, sharp join of two conductors, as at the floor of a via in a chip's wiring.", "series": ["Sharp joins with Ru(0001) (what changes is the other conductor, and with it the match of the lattices)", "Sharp joins with Y-terminated Al2Y(111) (what changes is the other conductor, and with it the match of the lattices)"], "method": {"structure": "Plane-wave PAW r²SCAN in our DFT code, at 0 K, with a smooth cutoff centred on 450 eV and no spin–orbit coupling. The slab has 34 atoms and 26 Å², with vacuum beyond it and a dipole correction. Its crystals share one plane lattice, at which each bulk was relaxed along the normal. Each lead's outer planes keep that bulk's spacing, and the upper ones move as one block. The rest was relaxed with 28 k-points in the plane and 0.2 eV of Gaussian smearing, without spin.", "search": "The learned potentials PET-MAD-XS and PET-MAD proposed forms, in 450 relaxations and short anneals. Those varied each crystal's translation and twin, and the number of each lead's atoms at its face (by whole formula units), which come from or go to its bulk. 2 of 2 independent searches ended within 0.01 J/m² of PET-MAD's lowest. r²SCAN relaxed 4 forms, and the lowest that kept both leads' crystals whole is given. The faces, their terminations and orientation, and the repeat were chosen, and not searched. The interfaces were kept sharp, so mixing and reaction weren't tried.", "resistance": "Landauer transmission at zero bias between two semi-infinite perfect crystals, from plane-wave PAW DFT in our DFT code, in r²SCAN, PBEsol and LAK (the meta-GGA of Lebeda, Aschebrock and Kümmel), all on one structure. The junction's potential comes from a slab of 71 atoms, with about 15 Å or more of each crystal, k-points that span 38 Å or more, a Gaussian smearing of 0.1 eV and no search for lower electronic states. Each crystal's potential comes from a bulk run of its own. The plane waves fade out smoothly around 450 eV in r²SCAN, 360 eV in PBEsol and 570 eV in LAK. The conductance per area, G, is averaged over the electrons' energies at 300 K, with the atoms at rest, and is summed over 202 inequivalent k-points in r²SCAN, on a fixed mesh of 20×20. With G₁ and G₂ the perfect crystals' ballistic conductances, the specific resistance is 1/G − (1/G₁ + 1/G₂)/2, a formula that takes the arriving electrons' directions to be randomised. 1 fΩ m² is 10⁻¹⁵ Ω m².", "adhesion": "The work of adhesion parts two materials. A bare lead is left with a perfect, pure face, for which any atoms come from or go to its bulk. Each half keeps the stack's plane lattice, and was shaken and relaxed by r²SCAN, with no search for reconstructions. The energies are single points with 66 k-points and 0.15 eV of smearing, extrapolated to none, each with a search for lower electronic states, which tries other magnetic orders in r²SCAN only. PBEsol and RPBE use r²SCAN's structures, scaled evenly to their own mean volume of the two leads."}, "checks_and_errors": {"resistance": "This method missed its lab check. On sharp joins of 27 pairs of elemental metals, the main method differed from the resistances measured in cold, mostly sputtered multilayers by a factor of 1.8 on average, with 16 too high, and several off by over threefold. A magnet counted by a quarter of the sum of its two spins' resistances. Without the 4 pairs that mix most in those samples the mean factor was 1.6. Where two pairs' measurements differ by over 75%, it ordered them rightly 83% of the time. Through a layer of h-BN it was many orders of magnitude under the one measurement, whose transferred sheet may not have been in clean contact. We found no usable measurement for a conducting liner, a residue or a compound's join. As a second code, SIESTA with TBtrans repeated 88 of our smaller junctions in PBEsol, on the same structures and by the same formula. Of those, 53 had a liner or residue, and 81 were drawn at random. It gave no result on 2 more. It hadn't finished 2 more. Our DFT code's whole resistance differed from SIESTA's by a median 1.9%, and by at most 17%.", "adhesion": "Works of adhesion missed our lab check, on 12 similar pairs, nearly all with Cu. Clean cells at 0 K differed from the measurements, most of which were made hot, by 99% of their size on average (10 too high).", "our_tests_of_these_stacks": "In 12 stacks, longer leads with refined k-points moved the resistance by under 4%, but by 9% through graphene. In eight, denser k-points moved the work by under 1%. Relaxing 4 Å more of each lead moved the work by up to 3%, and the resistance by up to 4% in six joins and by 5, 9 and 21% through three crystalline films. In 12 joins drawn at random, a search of twice the effort from another seed found a form over 0.01 J/m² lower once, by 0.02 J/m². Another orientation can change both values far more. ", "limits": "A real join is often rough, mixed or contaminated. A small repeat has no widely spaced misfit dislocations, and fixes the crystals' orientation and strain."}, "layers_in_r²SCAN": {"lower Ru": {"crystal": "hcp", "surface_cells": 4, "principal_strains_in_the_plane_percent": [1.3, 1.3], "strain_along_the_normal_percent": -0.7}, "upper Al2Y": {"crystal": "C15", "surface_cells": 1, "principal_strains_in_the_plane_percent": [-1.3, -1.3], "strain_along_the_normal_percent": 0.7, "least_angle_between_its_closest_rows_and_those_of_the_crystal_below_deg": 0}, "atoms_added_to_the_lower_and_the_upper_lead's_perfect_face": [-1, 0]}, "resistance": {"by_method": {"r²SCAN": {"specific_resistance_fOhm_m2": 2.59, "conductance_per_fOhm_m2": 0.2427, "perfect_crystal's_ballistic_conductance_per_fOhm_m2": {"lower Ru": 1.65, "upper Al2Y": 0.409}, "percent_of_channels_reflected": {"lower Ru": 85.3, "upper Al2Y": 40.7}, "percent_that_must_reflect_for_want_of_a_channel_at_the_same_wavevector_of_this_cell": {"lower Ru": 75.0, "upper Al2Y": 1.0}, "change_in_the_resistance_on_every_other_k_point_percent": -0.6}, "PBEsol": {"specific_resistance_fOhm_m2": 2.5, "conductance_per_fOhm_m2": 0.2505, "perfect_crystal's_ballistic_conductance_per_fOhm_m2": {"lower Ru": 1.65, "upper Al2Y": 0.422}, "percent_of_channels_reflected": {"lower Ru": 84.8, "upper Al2Y": 40.7}, "percent_that_must_reflect_for_want_of_a_channel_at_the_same_wavevector_of_this_cell": {"lower Ru": 75.0, "upper Al2Y": 2.0}, "change_in_the_resistance_on_every_other_k_point_percent": 1.2}, "LAK": {"specific_resistance_fOhm_m2": 2.65, "conductance_per_fOhm_m2": 0.2372, "perfect_crystal's_ballistic_conductance_per_fOhm_m2": {"lower Ru": 1.66, "upper Al2Y": 0.397}, "percent_of_channels_reflected": {"lower Ru": 85.7, "upper Al2Y": 40.3}, "percent_that_must_reflect_for_want_of_a_channel_at_the_same_wavevector_of_this_cell": {"lower Ru": 76.0, "upper Al2Y": 1.0}, "change_in_the_resistance_on_every_other_k_point_percent": 0.6}}, "range_across_methods_as_percent_of_their_mean": 5.8, "what_it_adds_to_a_via_of_10_by_10_nm_in_r²SCAN_ohm": 25.9, "specific_resistance_if_the_join_scattered_every_electron_at_random_from_r²SCAN's_leads_fOhm_m2": 1.53}, "adhesion": {"lower Ru | upper Al2Y": {"work_of_adhesion_J_m2": {"r²SCAN": 4.03, "PBEsol": 4.17, "RPBE": 3.46}, "work_functions_of_the_parted_faces_in_r²SCAN_eV": {"lower half": 4.9, "upper half": 3.13}}}, "other_low_forms": [{"r²SCAN_energy_over_the_given_form_J_m2": 0.001, "r²SCAN_specific_resistance_fOhm_m2": 3.04}], "with_copper_for_comparison": {"Cu(111) | Ru(0001)": {"specific_resistance_fOhm_m2": {"r²SCAN": 1.05, "PBEsol": 1.06, "LAK": 1.04}, "work_of_adhesion_J_m2": {"r²SCAN": 3.33, "PBEsol": 3.56, "RPBE": 2.57}}, "Cu(111) | Y-terminated Al2Y(111)": {"specific_resistance_fOhm_m2": {"r²SCAN": 1.74, "PBEsol": 1.63, "LAK": 1.85}, "work_of_adhesion_J_m2": {"r²SCAN": 2.55, "PBEsol": 2.69, "RPBE": 2.08}}}, "bonds_and_charges_in_r²SCAN": {"lower Ru | upper Al2Y": {"spacing_of_the_two_first_layers_A": 0.99, "their_ranges_of_heights_A": [0.0, 0.0], "pairs_of_the_two_materials": {"Ru-Al": {"shortest_A": 2.58, "within_3.19_A": {"per_nm2": 11.5, "mean_A": 2.58}}, "Ru-Y": {"shortest_A": 2.91, "within_3.48_A": {"per_nm2": 46.1, "mean_A": 3.08}}}, "atoms_at_the_interface": {"lower Ru": {"Ru": {"atoms": 3, "mean_bader_charge_e": -0.92, "mean_hirshfeld_moment_muB": -0.01}}, "upper Al2Y": {"Y": {"atoms": 1, "mean_bader_charge_e": 1.63, "mean_hirshfeld_moment_muB": 0.0}}}}, "the leads' deeper relaxed planes": {"lower Ru": {"Ru": {"atoms": 8, "mean_bader_charge_e": -0.01, "mean_hirshfeld_moment_muB": 0.0}}, "upper Al2Y": {"Y": {"atoms": 3, "mean_bader_charge_e": 1.43, "mean_hirshfeld_moment_muB": 0.01}, "Al": {"atoms": 4, "mean_bader_charge_e": -0.68, "mean_hirshfeld_moment_muB": 0.0}}}, "net_bader_charge_e_per_nm2": {"lower Ru": -10.9, "upper Al2Y": 10.9}}, "notes": ["r²SCAN found moments of up to 0.7 μB in the stack and 0.7 μB in the upper half, counting the slab's far faces.", "RPBE found moments of up to 0.5 μB in the stack and 0.4 μB in the upper half, counting the slab's far faces."], "structure": {"about": "The relaxed slab. Its first 8 atoms and its next 6 are perfect crystal, which the lower and the upper lead continue.", "cell_A": [[5.4813, 0.0, 0.0], [-2.7407, 4.747, 0.0], [0.0, 0.0, 34.0]], "atoms_A": [["Ru", 0.0, 0.0, 8.616], ["Ru", -1.37, 2.373, 8.616], ["Ru", 2.741, 0.0, 8.616], ["Ru", 1.37, 2.373, 8.616], ["Ru", -1.37, 3.956, 6.5], ["Ru", 0.0, 1.582, 6.5], ["Ru", 1.37, 3.956, 6.5], ["Ru", 2.741, 1.582, 6.5], ["Al", 2.742, 0.002, 23.855], ["Al", 1.372, 2.375, 23.855], ["Al", 0.002, 0.002, 23.855], ["Y", -1.369, 2.375, 25.562], ["Al", 1.372, 0.793, 26.138], ["Y", 1.372, 3.957, 26.714], ["Ru", -1.369, 3.982, 14.897], ["Ru", 2.72, 1.567, 14.898], ["Ru", 0.023, 1.566, 14.898], ["Ru", 2.718, 4.733, 12.828], ["Ru", -1.37, 2.372, 12.859], ["Ru", 0.025, 4.733, 12.829], ["Ru", 1.371, 2.402, 12.83], ["Ru", -1.368, 3.951, 10.731], ["Ru", 0.0, 1.584, 10.731], ["Ru", 1.373, 3.955, 10.732], ["Ru", 2.746, 1.585, 10.729], ["Y", 1.37, 3.953, 15.883], ["Al", -1.369, 2.373, 16.91], ["Y", 1.371, 0.791, 17.525], ["Al", 2.751, 3.159, 19.286], ["Al", 4.111, 0.803, 19.286], ["Al", -0.009, 3.16, 19.284], ["Y", 1.372, 0.792, 20.946], ["Al", 1.371, 3.957, 21.551], ["Y", -1.369, 2.375, 22.15]]}, "run_times": ["r²SCAN relaxation of a bulk crystal, in our DFT code (2 atoms): 7 s on 8 vCPUs (AMD EPYC).", "r²SCAN relaxation of a bulk crystal, in our DFT code (6 atoms): 6 s on 16 vCPUs (AMD EPYC).", "r²SCAN relaxation of the bulk crystals on their common plane lattice, in our DFT code (6 atoms): 26 s on 16 vCPUs (Intel Xeon).", "search for the stack's forms with the learned potentials PET-MAD-XS and PET-MAD, 2 runs (34 atoms): 159 to 201 s each on 16 vCPUs (AMD EPYC, Intel Xeon).", "r²SCAN relaxation of the stack, in our DFT code, 4 runs (34 atoms): 36 to 123 s each on 16 vCPUs (AMD EPYC, Intel Xeon).", "r²SCAN single point of a strained bulk crystal, in our DFT code (2 atoms): 21 s on 16 vCPUs (Intel Xeon).", "r²SCAN single point, in our DFT code, 5 runs (15 to 34 atoms): 234 to 754 s each on 16 vCPUs (AMD EPYC, Intel Xeon).", "r²SCAN relaxation of one of the parted halves, in our DFT code, 3 runs (15 to 20 atoms): 11 to 212 s each on 16 vCPUs (AMD EPYC, Intel Xeon).", "PBEsol relaxation of a bulk crystal, in our DFT code (2 atoms): 10 s on 8 vCPUs (AMD EPYC).", "PBEsol relaxation of a bulk crystal, in our DFT code (6 atoms): 7 s on 16 vCPUs (AMD EPYC).", "PBEsol single point, in our DFT code, 3 runs (15 to 34 atoms): 48 to 268 s each on 16 vCPUs (AMD EPYC, Intel Xeon).", "RPBE relaxation of a bulk crystal, in our DFT code (2 atoms): 7 s on 8 vCPUs (AMD EPYC).", "RPBE relaxation of a bulk crystal, in our DFT code (6 atoms): 9 s on 16 vCPUs (Intel Xeon 6975P-C).", "RPBE single point, in our DFT code, 3 runs (15 to 34 atoms): 64 to 447 s each on 16 vCPUs (AMD EPYC, Intel Xeon).", "PBEsol single point of a strained bulk crystal, in our DFT code (2 atoms): 15 s on 16 vCPUs (Intel Xeon).", "RPBE single point of a strained bulk crystal, in our DFT code (2 atoms): 9 s on 16 vCPUs (AMD EPYC).", "r²SCAN transmission in our DFT code, 2 runs (71 atoms): 1,331 to 1,517 s each on 16 vCPUs (Intel Xeon).", "PBEsol transmission in our DFT code (71 atoms): 466 s on 16 vCPUs (AMD EPYC).", "LAK transmission in our DFT code (71 atoms): 880 s on 16 vCPUs (AMD EPYC)."]}